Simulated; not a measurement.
{"formula": "FeCo5Ga6", "space_group": "Immm", "property": "Bader charges", "method": {"name": "r²SCAN, with Bader's analysis of the density", "program": "our DFT code", "known_error": "In our tests on over 100 crystals, our DFT code's and VASP's mean charges of an element differed by 0.01 e in the median, and by about 0.3 e at most, in perchlorates, where our DFT code's match a calculation with all the electrons."}, "notes": ["A Bader charge is not an oxidation state: in a salt it's usually smaller, and in an alloy it also counts how the atoms share the space.", "Our own script averages the atoms' charges, and gives any maximum of the density on a bond between two like atoms of a non-metal or metalloid to those atoms.", "Electrons between the atoms, as in an electride, count as an atom's unless the density has a maximum there.", "The remaining notes are on the crystal's structure and ground state.", "r²SCAN puts the magnetic metals Cr, Fe and Co too low in energy beside many of their compounds, so one that has been made can seem unstable, most of all where that element is among its competing phases.", "r²SCAN can give a metal moments that are too large, or that the real one lacks, and can choose the wrong order."], "structure": {"cell": {"a": 3.999, "b": 5.881, "c": 12.001}, "sites": [["Fe", "2a", 0, 0, 0], ["Co", "2d", 0.5, 0, 0.5], ["Co", "4i", 0, 0, 0.3329], ["Co", "4j", 0.5, 0, 0.1689], ["Ga", "4h", 0, 0.2492, 0.5], ["Ga", "8l", 0, 0.2504, 0.1661]], "relaxed_in": "r²SCAN", "starting_structure": "a calculated one from the Alexandria database"}, "values": {"mean_charges_e": {"Fe": -0.12, "Co": -0.32, "Ga": 0.29}, "mean_basin_volumes_Å3": {"Fe": 11.7, "Co": 12.0, "Ga": 11.6}}, "ground_state": {"method": "r²SCAN", "program": "our DFT code", "energy_above_hull_meV_per_atom": 73, "magnetic_order": "antiferromagnetic"}, "run_times": {"this_property": ["Our DFT code, r²SCAN single point with Bader charges (24 atoms, 324 k-points, spin-polarised): 3.1 min on 16 vCPUs (AMD EPYC)."]}}